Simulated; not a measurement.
{"formula": "Ag3PuCl8", "space_group": "C2/m", "property": "band gap", "method": {"name": "HSE06, without phonons or spin–orbit coupling", "program": "dft"}, "notes": ["HSE06 exaggerates a metal's splitting of the spins, and can make a half-metal of one that really has no such gap, or no moments.", "The calculation keeps the crystal's symmetry, so it could miss a gap that needs orbitals or charges to order, or atoms to pair.", "The remaining notes are on the crystal's structure and ground state.", "A partly filled 5f shell has several states in r²SCAN, and a calculation can end in one that is up to 0.1 eV per atom above the lowest, with another gap and another ranking of the magnetic orders.", "r²SCAN puts the filled 5f levels of plutonium too high and the empty ones too low, which can close a gap, and then makes its magnetic order unreliable.", "Without a U, r²SCAN+rVV10 can turn an insulating oxide or halide with moments into a metal.", "r²SCAN+rVV10 can give a metal moments that are too large, or that the real one lacks, and can choose the wrong order."], "caution": "Some of these results are doubtful; see the notes after them.", "structure": {"cell": {"a": 12.273, "b": 7.733, "c": 7.333, "beta": 119.76}, "sites": [["Ag", "2a", 0, 0, 0], ["Ag", "4f", 0.25, 0.25, 0.5], ["Pu", "2b", 0, 0.5, 0], ["Cl", "4i", 0.2358, 0, 0.268], ["Cl", "4i", 0.2549, 0, 0.7766], ["Cl", "8j", 0.008, 0.2667, 0.7491]], "relaxed_in": "r²SCAN+rVV10", "starting_structure": "a calculated one from the Alexandria database"}, "values": {"band_gap_eV": 0.0, "gap_of_one_spin_eV": 3.38}, "ground_state": {"method": "r²SCAN+rVV10", "program": "dft", "energy_above_hull_meV_per_atom": 42, "band_gap_eV": 0.0, "band_gap_with_spin_orbit_eV": 0.0, "magnetic_order": "ferromagnetic"}, "notes_on_the_results": {"notes": ["The bands touch, cross or nearly do, so any gap is under 0.05 eV.", "The band edges aren't followed once the gap has closed, so how far the bands overlap or have crossed is unknown.", "It is a half-metal in HSE06: the minority spin has a gap of 3.38 eV, with the Fermi level about 0.3 eV above the gap's lower edge.", "In r²SCAN+rVV10 it is a half-metal too.", "The remaining notes are on the crystal's structure and ground state.", "The crystal's structure is within 0.1 Å of space group R-3m.", "The ground state's moments on plutonium are the spins alone, without the orbital moments that spin–orbit coupling brings. The real moments on plutonium, and their order, may be quite different, or they may vanish."], "on_the_method": {"known_error": "In our tests HSE06 and r²SCAN disagreed on which magnets are half-metals, as on Co₂MnSi and Co₂FeSi, and we have no test of one spin's gap against measurement."}}, "run_times": {"this_property": ["HSE06 single point with band energies, 2 runs (12 atoms, 48 k-points, bands at 9 k-points, spin-polarised): 9.6 to 13 min each on 16 vCPUs.", "PBEsol+U single point, 3 runs (12 atoms, 2×2×2 k-mesh, spin-polarised): 22 to 27 s each on 4 vCPUs (Intel Xeon), summing to 74 s.", "PBEsol+U search for the lowest filling of the orbitals (12 atoms, 2×2×2 k-mesh, spin-polarised, light settings): 4.5 min on 4 vCPUs (Intel Xeon).", "Together these used 6.3 vCPU-hours."]}}